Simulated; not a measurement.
{"formula": "Sr2FeCrO6", "space_group": "P1", "property": "relaxed structure and formation energy", "method": {"name": "r²SCAN+U (U = 2.5 eV on Fe and 1 eV on Cr)", "program": "dft", "known_error": "On oxides and halides with a U in our tests, it missed measured formation enthalpies by 0.03 eV per atom and volumes by 1% on average. Its competing phases and elements may have used any of our builds. Put on one zero, their energies agreed within 0.13 meV per atom in nine of ten, but about one magnetic run in fifty ended in another state."}, "notes": ["A learned potential took the relaxation's first steps, and DFT finished it. No distortion of lower symmetry was looked for, except any that an order of spins or orbitals brings, so the crystal may be unstable against one.", "The hull is built from a list of measured and predicted phases of these elements, in the same method. Most of those were relaxed by a learned potential and then loosely by DFT, which in a few left the potential's cell as it was.", "The energies of the metals with a U, and of O₂, F₂ and Cl₂, each have a shift that is fitted to measured formation enthalpies.", "A label such as Sr1 counts that element's sites, in the structure's order.", "The formation energy is relative to fcc Sr (ferromagnetic in r²SCAN, unlike the real metal; the moments lower that metal by about 8 meV per Sr atom), Fe's fitted energy, Cr's fitted energy and O₂'s fitted energy.", "Our list of phases has no other structure of this formula, so none was compared.", "Its gap is called direct or indirect in the zone of the magnetic cell, which is twice as large as the crystal's primitive cell and folds its bands.", "In our tests on oxides, the gap in r²SCAN with a U missed measured ones by 0.5 eV on average, and was about as often too wide as too narrow.", "r²SCAN+U can choose the wrong magnetic order, or give one to a crystal that really has none.", "With a U, an order of the d orbitals can distort a crystal far more than it really does."], "caution": "Some of these results are doubtful; see the notes after them.", "structure": {"cell": {"a": 5.433, "b": 5.433, "c": 5.442, "alpha": 118.97, "beta": 118.97, "gamma": 91.7}, "sites": [["Sr", "1a", 0, 0, 0], ["Sr", "1a", 0.4989, 0.5003, 0.9994], ["Fe", "1a", 0.7516, 0.2527, 0.5066], ["Cr", "1a", 0.2552, 0.7546, 0.5091], ["O", "1a", 0.0084, 0.0005, 0.4976], ["O", "1a", 0.0123, 0.5223, 0.5046], ["O", "1a", 0.4595, 0.957, 0.4461], ["O", "1a", 0.4882, 0.501, 0.4922], ["O", "1a", 0.5014, 0.9999, 0.9755], ["O", "1a", 0.9798, 0.4833, 0.9935]], "relaxed_in": "r²SCAN+U (U = 2.5 eV on Fe and 1 eV on Cr)", "before_relaxation": {"source": "a calculated one from the Alexandria database", "space_group": "I4/mmm", "cell": {"a": 5.575, "c": 7.691}, "sites": [["Sr", "4d", 0, 0.5, 0.25], ["Fe", "2a", 0, 0, 0], ["Cr", "2b", 0, 0, 0.5], ["O", "4e", 0, 0, 0.2646], ["O", "8h", 0.2544, 0.2544, 0]]}}, "values": {"formation_energy_eV_per_atom": -2.427, "energy_above_hull_meV_per_atom": 70, "band_gap_eV": 0.49, "gap_is_direct": false, "least_direct_gap_eV": 0.54, "density_g_per_cm3": 5.46, "volume_Å3_per_atom": 11.54, "magnetic_order": "antiferromagnetic", "kind_of_order_is_decided_in_this_method": true, "net_moment_μB_per_formula_unit": 0.0, "dimensions_of_bonding": 3, "is_polar": true, "nearest_neighbours_Å": {"Cr–O": 1.78, "Fe–O": 1.91, "Sr–O": 2.61}, "neighbours": {"Sr1 and Sr2": "12 O at 2.61 to 2.92 Å [SrO₁₂ cuboctahedron]", "Fe": "6 O at 1.91 to 2.08 Å [FeO₆ octahedron, angles 86 to 94°]", "Cr": "6 O at 1.78 to 2.02 Å [CrO₆ octahedron, uneven bonds, angles 85 to 95°]", "O1, O2, O3, O4 and O5": "1 Cr at 1.78 to 1.92 Å, 1 Fe at 1.99 to 2.08 Å (Cr–O–Fe 165 to 178°) and 4 Sr at 2.61 to 2.92 Å", "O6": "1 Fe at 1.91 Å, 1 Cr at 2.02 Å (Fe–O–Cr 173°) and 4 Sr at 2.63 to 2.80 Å"}, "shortest_distances_of_other_pairs_Å": {"Sr–Cr": 3.32, "Sr–Fe": 3.33, "Fe–Cr": 3.77, "Sr–Sr": 3.78}, "lowest_mixture_of_other_formulas": [{"formula": "Sr2Fe2O5", "space_group": "Ima2", "share_of_atoms": 0.45, "formation_energy_eV_per_atom": -2.415}, {"formula": "SrCrO4", "space_group": "P2_1/c", "share_of_atoms": 0.3, "formation_energy_eV_per_atom": -2.479, "structure_is_from": "the Materials Project"}, {"formula": "Sr3Cr2O8", "space_group": "C2", "share_of_atoms": 0.163, "formation_energy_eV_per_atom": -2.668, "structure_is_from": "the Materials Project"}, {"formula": "SrCr2O4", "space_group": "Pmmn", "share_of_atoms": 0.087, "formation_energy_eV_per_atom": -2.66, "structure_is_from": "the Materials Project"}], "energy_above_that_mixture_meV_per_atom": 70}, "notes_on_the_results": {"notes": ["The crystal's structure is within 0.1 Å of space group Cm.", "The crystal's relaxation began in space group I4/mmm with 10 atoms in the primitive cell, and didn't keep that symmetry.", "Through its 12 O, each Sr shares faces with 6 Sr, 4 Fe and 4 Cr, and corners with 12 Sr. Through its 6 O, Fe shares faces with 8 Sr, and corners with 6 Cr. Through its 6 O, Cr shares faces with 8 Sr, and corners with 6 Fe.", "Occupations of the d shells' natural orbitals, out of 1 for each spin, with U = 1 eV on Cr and 2.5 eV on Fe: Fe, majority 1.00 × 3, 0.98, 0.97 and minority 0.26, 0.22, 0.14, 0.13, 0.12; Cr, majority 0.97, 0.48, 0.43, 0.41, 0.40 and minority 0.40, 0.39, 0.29 × 2, 0.22.", "The electrons with a U may settle in several states, and this is the lowest that a search found in this cell. The orbitals with a U have less symmetry than the starting structure, and the atoms were free to follow."]}, "run_times": {"relaxation_and_ground_state": ["The learned potential PET-OMat, first guess at the structure, which DFT may not use (10 atoms): 7 s on 4 vCPUs (AMD EPYC).", "r²SCAN+U single point, 25 runs: from 8 s (10 atoms, 75 k-points, spin-polarised) to 34 s (10 atoms, 100 k-points, spin-polarised) on 4 vCPUs (AMD EPYC), summing to 7.6 min.", "r²SCAN+U single point, 34 runs (spin-polarised): from 8 s (20 atoms, 60 k-points, light settings) to 51 s (20 atoms, 192 k-points) on 16 vCPUs (AMD EPYC), summing to 9.1 min.", "r²SCAN+U search for the lowest filling of the orbitals, 4 runs (spin-polarised, light settings): from 19 s (20 atoms, 12 k-points) to 2.1 min (10 atoms, 3×3×3 k-mesh) on 4 vCPUs (AMD EPYC), summing to 4.8 min.", "r²SCAN+U relaxation, 16 runs (spin-polarised): from 16 s (10 atoms, 162 k-points, 5 steps) to 92 s (20 atoms, 96 k-points, 13 steps) on 16 vCPUs (AMD EPYC), summing to 14 min.", "r²SCAN+U single point with band energies, 3 runs (20 atoms, 192 k-points, spin-polarised): from 33 s (bands at 15 k-points) to 84 s (bands at 284 k-points) on 16 vCPUs (AMD EPYC), summing to 2.6 min.", "Together these used 7.6 vCPU-hours."]}}